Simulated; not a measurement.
{"formula": "Ba2SrAl", "space_group": "P4/mmm", "property": "electric field gradients and quadrupole couplings", "method": {"name": "r²SCAN", "program": "dft", "known_error": "In our tests on 74 crystals, 83 quadrupole couplings of various elements lay typically 10% from the measured ones, and within 25% four times in five, though small ones can be far off."}, "notes": ["The gradients are for atoms at rest. Vzz is the tensor's principal value of largest size. A coupling is the size of eQVzz/h, for the isotope's tabulated quadrupole moment Q (Stone, IAEA, INDC(NDS)-0833, 2021)."], "caution": "Some of these results are doubtful; see the notes after them.", "values": {"sites": {"Ba": {"Vzz_1e21_V_per_m2": 2.93, "asymmetry": 0.0, "isotope": "137Ba", "quadrupole_coupling_size_MHz": 16.7, "highest_NQR_line_MHz": 8.35}, "Sr": {"Vzz_1e21_V_per_m2": 1.98, "asymmetry": 0.0, "isotope": "87Sr", "quadrupole_coupling_size_MHz": 14.6, "highest_NQR_line_MHz": 2.43}, "Al": {"Vzz_1e21_V_per_m2": -0.48, "asymmetry": 0.0, "Vzz_axis": "along c", "isotope": "27Al", "quadrupole_coupling_size_MHz": 1.69, "highest_NQR_line_MHz": 0.506}}}, "structure": {"cell": {"a": 4.259, "c": 10.659}, "sites": [["Ba", "2g", 0, 0, 0.3213], ["Sr", "1c", 0.5, 0.5, 0], ["Al", "1d", 0.5, 0.5, 0.5]], "relaxed_in": "r²SCAN", "starting_structure": "a calculated one from the Alexandria database"}, "ground_state": {"method": "r²SCAN", "program": "dft", "energy_above_hull_meV_per_atom": 72, "magnetic_order": "none"}, "notes_on_the_results": {"notes": ["By Löwdin's projections, Al's p orbital along the axis of Vzz holds 0.78 electrons, and the two across it 0.64 each on average. These counts move charge from anions to cations, so they compare only between sites with like neighbours, and to about 0.03 electron. In our tests an imbalance of under 0.2 electron followed the gradient poorly.", "At Ba and Sr, a coarser mesh of k-points may change the gradient by up to a quarter, or by 0.04 × 10²¹ V/m² where it is small."]}, "run_times": {"this_property": ["r²SCAN single point with electric field gradients (4 atoms, 5,054 k-points): 11 s on 16 vCPUs (AMD EPYC).", "r²SCAN single point with electric field gradients (4 atoms, 2,000 k-points): 17 s on 4 vCPUs (AMD EPYC).", "r²SCAN single point (4 atoms, 1,152 k-points): 19 s on 4 vCPUs (AMD EPYC).", "Together these used 5.3 vCPU-minutes."]}}